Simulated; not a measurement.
{"formula": "Ba2SrReO6", "space_group": "R-3", "property": "electric field gradients and quadrupole couplings", "method": {"name": "r²SCAN", "program": "dft", "known_error": "In our tests on 74 crystals, none a known magnet or with a U, 83 quadrupole couplings lay typically 10% from the measured ones, but small ones can be far off, and in four salts with nearly degenerate d orbitals Fe's Mössbauer splittings were mostly 1.6 to 3 times too large."}, "notes": ["The gradients are for atoms at rest. Vzz is the tensor's principal value of largest size. A coupling is the size of eQVzz/h, for the isotope's tabulated quadrupole moment Q (Stone, IAEA, INDC(NDS)-0833, 2021). The gradients are calculated with harder PAW data than usual, which can change the gradients at elements other than Re by about a tenth.", "Spin–orbit coupling is left out, which can move the gradients at and beside Re. In our tests it moved some heavy elements' by next to nothing, and Bi's in Bi₂Se₃ by over half.", "The gradients are those of the magnetic state, whose order, uneven filling of the orbitals or slight distortion can give a site a gradient or an asymmetry that the structure's symmetry forbids. Where it makes a site's atoms differ, the largest is given. An NQR line leaves out the hyperfine field of that order, which would split it.", "The remaining notes are on the crystal's structure and ground state.", "The ground state's two gaps alone don't show whether spin–orbit coupling has inverted the bands.", "The magnetic orders were compared without spin–orbit coupling, which is strong on Re, and can change which is lowest.", "r²SCAN can choose the wrong magnetic order, or give one to a crystal that really has none."], "caution": "Some of these results are doubtful; see the notes after them.", "values": {"sites": {"Ba": {"Vzz_1e21_V_per_m2": 2.86, "asymmetry": 0.09, "isotope": "137Ba", "quadrupole_coupling_size_MHz": 16.3, "highest_NQR_line_MHz": 8.16}, "Sr": {"Vzz_1e21_V_per_m2": 2.66, "asymmetry": 0.03, "isotope": "87Sr", "quadrupole_coupling_size_MHz": 19.7, "highest_NQR_line_MHz": 3.27}, "Re": {"Vzz_1e21_V_per_m2": -23.4, "asymmetry": 0.01, "Vzz_axis": "along c", "isotope": "187Re", "quadrupole_coupling_size_MHz": 1098, "highest_NQR_line_MHz": 330}, "O": {"Vzz_1e21_V_per_m2": 1.51, "asymmetry": 0.88, "isotope": "17O", "quadrupole_coupling_size_MHz": 0.932, "highest_NQR_line_MHz": 0.251}}}, "structure": {"cell": {"a": 6.116, "c": 14.531}, "sites": [["Ba", "6c", 0, 0, 0.2523], ["Sr", "3a", 0, 0, 0], ["Re", "3b", 0, 0, 0.5], ["O", "18f", 0.0415, 0.4635, 0.2414]], "relaxed_in": "r²SCAN", "starting_structure": "a calculated one, made by putting other elements into a structure from the Materials Project or the Crystallography Open Database and relaxing it with the learned potential PET-OMat"}, "ground_state": {"method": "r²SCAN", "program": "dft", "energy_above_hull_meV_per_atom": 0, "magnetic_order": "ferromagnetic"}, "notes_on_the_results": {"notes": ["By Löwdin's projections, Re's d orbitals hold 4.61 electrons, and dxy + dx²−y² − (dxz + dyz)/2 − dz² is −0.37, with z along the axis of Vzz. These counts move charge from anions to cations, so they compare only between sites with like neighbours, and to about 0.03 electron. A positive imbalance makes Vzz more positive, but uneven p orbitals, which aren't counted, often outweigh it.", "Where the asymmetry is near 1, Vzz's sign and axis say little.", "The remaining notes are on the crystal's structure and ground state.", "The crystal's relaxation began in space group C2/m with 10 atoms in the primitive cell, and didn't keep that symmetry, though it ended within 0.03 Å of some that it had lacked.", "Without a U, the gap in r²SCAN of a compound with moments on an open d shell can be several times too narrow."]}, "run_times": {"this_property": ["r²SCAN single point with electric field gradients (20 atoms, 120 k-points, spin-polarised, 800 eV cutoff): 94 s on 16 vCPUs (AMD EPYC).", "r²SCAN single point (20 atoms, 120 k-points, spin-polarised): 34 s on 16 vCPUs (AMD EPYC).", "Together these used 34 vCPU-minutes."]}}